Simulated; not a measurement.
{"formula": "Ba3U2VO9", "space_group": "P-3m1", "property": "effective masses", "method": {"name": "r²SCAN+U without spin–orbit coupling or phonons, as the bare bands' conductivity masses, averaged over each edge's carriers at 300 K", "program": "The DFT code and BoltzTraP2 26.3.1"}, "notes": ["A carrier's mass is the harmonic mean over directions.", "The distance to the next band is the least at one k-point, among the states within 0.1 eV of the edge.", "The moments are held in their order, which a real crystal may have lost at 300 K. Another order, even of nearly the same energy, can halve or double a heavy mass.", "Values are capped at 50 mₑ. A heavier mass is only rough, and the interpolation's noise can make it far too light.", "These masses can depend strongly on the U, and with the same U two codes differed by a quarter in one of our tests. Real carriers in such a crystal may hop as small polarons, which are left out.", "In reality an actinide's 5f bands are much changed by spin–orbit coupling and by correlation, which are left out, so the figures for any edge that is made of them are only a rough guide.", "The remaining notes are on the crystal's structure and ground state.", "The ground state's moments on uranium are the spins alone, without the orbital moments that spin–orbit coupling brings. The real moments on uranium, and their order, may be quite different, or they may vanish.", "In our tests on oxides, the gap in r²SCAN with a U missed measured ones by 0.5 eV on average, and was about as often too wide as too narrow.", "With spin–orbit coupling a gap in r²SCAN+U is usually too narrow, so it needn't be nearer the real one than the gap without.", "r²SCAN+U can choose the wrong magnetic order, or give one to a crystal that really has none."], "caution": "Some of these results are doubtful; see the notes after them.", "structure": {"cell": {"a": 6.039, "c": 7.461}, "sites": [["Ba", "1a", 0, 0, 0], ["Ba", "2d", "1/3", "2/3", 0.3484], ["U", "2d", "1/3", "2/3", 0.8214], ["V", "1b", 0, 0, 0.5], ["O", "3e", 0.5, 0, 0], ["O", "6i", 0.1659, 0.8341, 0.6649]], "relaxed_in": "r²SCAN+U (U = 1 eV on uranium and 1 eV on V)", "starting_structure": "a calculated one from the Alexandria database"}, "values": {"electron_mass_mₑ": 4.3, "electron_masses_by_direction_mₑ": {"in the ab plane": 3.0, "along c": 26}, "electron_density_of_states_mass_mₑ": 5.3, "effective_density_of_conduction_states_at_300_K_per_cm3": 3.1e+20, "distance_to_the_next_conduction_band_of_its_spin_eV": 0.0, "hole_mass_mₑ": 7.4, "hole_masses_by_direction_mₑ": {"in the ab plane": 4.9, "along c": "over 50"}, "hole_density_of_states_mass_mₑ": 11, "effective_density_of_valence_states_at_300_K_per_cm3": 9.1e+20, "distance_to_the_next_valence_band_of_its_spin_eV": 0.0}, "ground_state": {"method": "r²SCAN+U", "program": "dft", "energy_above_hull_meV_per_atom": 7, "magnetic_order": "antiferromagnetic"}, "notes_on_the_results": {"notes": ["Two bands of one spin meet at the conduction bottom, to within 5 meV.", "Holes: 4.90 mₑ in the ab plane and over 4600 along c, with a harmonic mean of 7.35. Their density-of-states mass, with all bands and valleys, is 10.9 mₑ. At the edge's own wavevector, the next band of its spin lies 0.07 eV lower. Among the states within 0.1 eV of the edge, that vertical distance falls to zero.", "The gap of these bands, 0.96 eV, is well under HSE06's, 1.67, so their edges may be other states than the real ones, or have other shapes.", "The magnetic cell is twice as large as the crystal's primitive cell. That folds the bands, so the next band can be the same one, brought from another wavevector."], "on_the_method": {"known_error": "We have no test on magnets or on bands as narrow as its electrons' and holes', whose masses depend strongly on the functional and the U, and whose real carriers often hop as small polarons."}}, "run_times": {"this_property": ["r²SCAN+U single point with band energies, 6 runs (30 atoms, 72 k-points, spin-polarised): from 21 s (bands at 1 k-point) to 7.7 min (bands at 320 k-points) on 16 vCPUs, summing to 18 min.", "BoltzTraP2, band interpolation and Boltzmann transport (30 atoms, 30 bands, 163 irreducible k-points): 6 s on 4 vCPUs (AMD EPYC).", "Together these used 4.9 vCPU-hours."]}}